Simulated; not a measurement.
{"material": "amorphous Nb₇₈La₈Ta₈Si₆ oxide", "nominal_atomic_percent": {"La": 2.36, "Nb": 23.01, "O": 70.5, "Si": 1.77, "Ta": 2.36}, "how_its_cells_were_made": "The learned potential PET-MAD-S 1.6 cooled 6 melts of about 101 atoms (starting temperature 3300 to 3700 K) at 73 to 81 K/ps, with its pressure corrected to DFT's, to 45% of their starting temperature, and then to 300 K in a few ps. VASP, in r²SCAN+rVV10 without spin, then relaxed each glass's atoms and volume at 0 K. Springs kept the hot anions from pairing. So fast a quench leaves more disorder than a real glass has, and the composition may really crystallise or unmix.", "cell": "Number 3 of 6. One cell's values scatter about the glass's.", "atoms_in_the_cell": {"La": 2, "Nb": 24, "O": 72, "Si": 2, "Ta": 2}, "structure": {"method": "A learned potential's quench, last relaxed in r²SCAN+rVV10 by our DFT code.", "cubic_cell_side_angstrom": 11.361, "positions_angstrom": {"La": [[4.01, 2.88, 8.93], [10.0, 10.04, 5.42]], "Nb": [[9.84, 1.59, 7.03], [8.52, 6.52, 0.82], [4.64, 10.88, 3.65], [6.18, 7.96, 9.33], [5.89, 7.65, 2.84], [1.55, 0.45, 8.37], [3.47, 6.58, 7.34], [2.8, 0.48, 0.68], [7.46, 4.12, 3.1], [10.89, 10.4, 1.53], [10.33, 2.24, 3.43], [8.45, 1.1, 0.92], [7.24, 4.31, 7.02], [5.67, 10.87, 10.38], [3.12, 5.29, 3.82], [11.01, 5.42, 6.68], [0.66, 7.13, 0.14], [1.57, 2.5, 5.81], [1.5, 3.62, 0.86], [4.74, 3.71, 0.73], [8.95, 6.12, 9.06], [5.05, 10.78, 7.12], [0.8, 8.3, 7.98], [11.08, 5.47, 3.11]], "O": [[6.02, 3.44, 2.11], [2.65, 8.31, 7.78], [1.86, 4.18, 5.11], [5.62, 3.49, 10.56], [1.28, 6.23, 7.22], [9.15, 11.33, 7.25], [10.62, 1.89, 8.85], [7.51, 7.79, 1.76], [9.12, 10.68, 0.81], [1.08, 10.89, 0.65], [9.95, 6.69, 10.81], [7.18, 5.01, 8.68], [2.9, 3.81, 10.98], [0.37, 0.8, 6.68], [6.95, 5.86, 6.0], [9.43, 4.05, 3.65], [6.48, 9.66, 6.66], [7.51, 6.74, 10.47], [0.56, 5.43, 0.97], [5.45, 1.19, 3.77], [1.01, 7.32, 9.76], [1.99, 2.35, 7.76], [1.41, 6.19, 3.36], [8.23, 4.79, 1.21], [3.51, 6.24, 5.56], [9.14, 5.28, 7.17], [11.15, 3.53, 6.58], [3.08, 11.16, 7.65], [4.18, 10.33, 5.37], [0.18, 8.69, 6.32], [9.6, 1.41, 4.99], [0.18, 3.67, 2.58], [9.69, 4.38, 9.54], [4.1, 10.53, 11.23], [9.96, 6.64, 2.23], [10.45, 1.1, 1.92], [9.07, 2.21, 10.93], [5.36, 0.69, 8.96], [3.34, 1.91, 5.51], [4.88, 8.17, 1.28], [10.96, 10.13, 3.3], [1.72, 1.88, 1.44], [3.23, 11.02, 2.43], [5.28, 7.35, 7.58], [5.88, 9.73, 2.98], [6.78, 0.6, 0.23], [10.72, 5.96, 4.96], [4.42, 3.96, 4.35], [7.75, 7.6, 8.14], [11.17, 8.62, 0.88], [4.62, 7.3, 10.18], [4.17, 1.77, 0.68], [8.26, 2.1, 2.49], [6.86, 9.34, 10.47], [0.16, 3.16, 10.94], [2.53, 7.26, 0.56], [8.56, 8.25, 5.4], [5.8, 7.92, 4.7], [2.27, 0.94, 10.06], [6.99, 3.34, 4.82], [0.64, 1.83, 4.26], [6.87, 5.83, 3.27], [0.65, 10.1, 8.68], [3.55, 5.1, 8.33], [2.94, 4.23, 2.18], [8.37, 2.75, 7.21], [5.16, 9.61, 8.82], [5.49, 3.44, 6.97], [4.73, 5.62, 0.7], [10.45, 6.98, 8.16], [4.3, 6.53, 3.11], [5.76, 0.93, 6.4]], "Si": [[4.12, 7.08, 0.36], [10.23, 2.94, 10.02]], "Ta": [[6.98, 7.8, 6.17], [5.21, 2.51, 5.22]]}}, "density": {"method": "The volume that VASP's r²SCAN+rVV10 gave after the learned potential's quench.", "known_error": "It was 4% from the measured density (root mean square) in 45 oxide glasses and dense films.", "g_per_cm3": 4.62}, "thermal_conductivity": {"method": "Calculated by the harmonic theory of Allen and Feldman, in r²SCAN+rVV10 without spin, by our plane-wave PAW DFT code. That relaxed the cell's atoms again at its volume, to 0.003 eV/Å, and found its force constants by perturbation theory, at 500 eV and Γ. They were interpolated to 4×4×4 wavevectors, with the long-ranged forces of the Born charges. A mode's diffusivity sums its couplings to the others by the heat flux, and we gave that sum's delta function a Gaussian's standard deviation of 1.1 meV, which is four spacings of the lower half of the modes. The modes have Bose–Einstein statistics, and the structure is frozen at every temperature. Anharmonicity, the long free paths of sound waves, any electrons' heat and a film's interfaces are left out.", "known_error": "It usually reads low, and it failed its check on films. For about 55 bulk oxide glasses at room temperature, it gave a median 0.8 of the measured value, and 0.65 to 1.1 for eight in ten. About a quarter of those were measured as diffusivities, which we multiplied by our own heat capacities. For 19 oxide and nitride films the median was 0.8 too, but that range was 0.5 to 1.6, and it predicted the changes between one laboratory's films no better than assuming none. In–Zn and In–Ga–Zn oxides read 0.45 to 0.75, and no oxide of Hf or Zr could be checked. Other temperatures are nearly unchecked, and the cold values can be much lower still, as Si₃N₄'s was at 100 K.", "at_300_k_w_per_m_k": 0.765, "along_x_y_and_z_at_300_k_w_per_m_k": [0.771, 0.711, 0.812], "by_temperature_w_per_m_k": {"100 K": 0.395, "150 K": 0.538, "200 K": 0.639, "250 K": 0.712, "300 K": 0.765, "400 K": 0.835, "500 K": 0.876, "600 K": 0.901}}, "dielectric_response": {"method": "Perturbation theory in r²SCAN+rVV10 by our DFT code, on a shifted 2×2×2 mesh, with the ions' part from the harmonic modes at Γ. One soft mode can dominate that part in a cell.", "known_error": "These weren't themselves checked against measurements. In 356 oxide cells both constants were a median 2% above those of a method in VASP, whose static constant erred by about 25% against measured oxides. That one was 1.6 to 1.8 times too high for five of nine films with much La or Zr, and only 0.4 to 0.6 of the four highest measured constants, those of Nb₂O₅, SrTa₂O₆, LaLuO₃ and a bismuth borate.", "electronic_dielectric_constant": 4.44, "static_dielectric_constant": 24.0, "mean_born_charges_e": {"La": 4.65, "Nb": 6.23, "O": -2.52, "Si": 4.39, "Ta": 7.05}}, "run_times": ["r²SCAN+rVV10 relaxation, perturbation theory with a field and Allen–Feldman sums in our DFT code (102 atoms): 615 s on 16 vCPUs (AMD EPYC)."]}